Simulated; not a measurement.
{"formula": "Sc2Zn3", "space_group": "Cmcm", "property": "plasma frequency and Fermi velocity", "method": {"name": "r²SCAN", "program": "The DFT code and BoltzTraP2 26.3.1", "known_error": "In our tests on 28 metals, its plasma frequencies missed the measured ones by 13% in the median and were mostly too high, most of all in the magnets Fe and FeSn, at 1.7 and 2.6 times the measured."}, "notes": ["BoltzTraP2 interpolated the bands from 1860 irreducible k-points. The sums over the Fermi surface are at 300 K, without spin–orbit coupling. The plasma frequency is Drude's, unscreened. All electrons are taken to have one mean free path λ, which isn't calculated. Correlations that make electrons heavier are left out.", "These are the figures of the magnetic order that is given, and can change much with that order."], "caution": "The crystal's structure or ground state is in some doubt; see the notes after the results.", "values": {"plasma_frequency_eV": 3.8, "rms_fermi_velocity_1e5_m_per_s": 4.15, "resistivity_times_mean_free_path_1e-16_ohm_m2": 15.4, "lowest_plasma_frequency_eV": 1.65, "highest_plasma_frequency_eV": 5.32, "resistivity_times_mean_free_path_along_best_axis_1e-16_ohm_m2": 8.81, "resistivity_times_mean_free_path_along_worst_axis_1e-16_ohm_m2": 71.0}, "structure": {"cell": {"a": 3.254, "b": 25.725, "c": 4.284}, "sites": [["Sc", "4c", 0, 0.0739, 0.25], ["Sc", "4c", 0, 0.7879, 0.25], ["Zn", "4c", 0, 0.3802, 0.25], ["Zn", "4c", 0, 0.4764, 0.25], ["Zn", "4c", 0, 0.6729, 0.25]], "relaxed_in": "r²SCAN", "starting_structure": "a calculated one from the Alexandria database"}, "ground_state": {"method": "r²SCAN", "program": "dft", "energy_above_hull_meV_per_atom": 34, "magnetic_order": "antiferromagnetic", "kind_of_order_is_decided_in_this_method": false}, "notes_on_the_results": {"notes": ["The plasma frequency is 5.32 eV along a, 3.49 along c and 1.65 along b, with a root mean square of 3.80. On their own k-mesh, these sums have 0.57 states per eV and atom at the Fermi level.", "The resistivity times λ is 8.81 × 10⁻¹⁶ Ω m² along a, 14.8 along c and 71.0 along b, with a harmonic mean of 15.4.", "The remaining notes are on the crystal's structure and ground state.", "The magnetic order is undecided, since the lowest states are too close to rank with confidence. DFT often gives a metal weak moments that the real one lacks, so this one's may not be real."]}, "run_times": {"this_property": ["r²SCAN single point with band energies, 12 runs (20 atoms, 360 k-points, spin-polarised): from 58 s (bands at 64 k-points) to 2.7 min (bands at 320 k-points) on 16 vCPUs (AMD EPYC), summing to 26 min.", "BoltzTraP2, band interpolation and Boltzmann transport, 5 runs (20 atoms, 38 bands): from 8 s (64 irreducible k-points) to 44 s (1,860 irreducible k-points) on 4 vCPUs (AMD EPYC), summing to 87 s.", "Together these used 7.0 vCPU-hours."]}}